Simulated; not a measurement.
{"formula": "BiOF", "space_group": "Pbcm", "property": "band gap", "method": {"name": "HSE06, without phonons or spin–orbit coupling, but for the values that name the coupling", "program": "dft", "known_error": "In our tests on 56 compounds of Tl, Pb or Bi, HSE06 without spin–orbit coupling missed the measured gap by 0.5 eV on average, and was usually too wide."}, "notes": ["The change that spin–orbit coupling makes to the gap is from HSE06 made self-consistent with it.", "In our tests on 16 gaps under 4 eV, HSE06 with the coupling was 0.2 eV narrower than measured on average, and it can be 1 eV narrower in an ionic crystal.", "Coordinates of k are in the reciprocal axes of the conventional cell."], "structure": {"cell": {"a": 6.221, "b": 5.353, "c": 5.312}, "sites": [["Bi", "4d", 0.2064, 0.0156, 0.25], ["O", "4c", 0.9963, 0.25, 0], ["F", "4d", 0.3505, 0.4519, 0.25]], "relaxed_in": "r²SCAN", "starting_structure": "a calculated one from the Alexandria database"}, "values": {"band_gap_eV": 4.41, "gap_type": "direct", "valence_top_at": "zone-boundary point k = (0.5, 0, 0)", "conduction_bottom_at": "zone-boundary point k = (0.5, 0, 0)", "least_direct_gap_eV": 4.41, "band_gap_with_spin_orbit_eV": 3.95, "least_direct_gap_with_spin_orbit_eV": 3.95}, "measured": ["Measured on BiOF (P4/nmm): band gap 3.6 eV (direct).", "Measured on BiOF (P4/nmm): band gap 3.64 eV.", "Measured on BiOF (P4/nmm): band gap 3.4 eV.", "Measured on BiOF (P4/nmm): optical gap 3.67 eV (from a Tauc plot for an indirect gap, at an unstated temperature, by diffuse reflectance, on a powder)."], "ground_state": {"method": "r²SCAN", "program": "dft", "energy_above_hull_meV_per_atom": 0, "band_gap_eV": 3.67, "band_gap_with_spin_orbit_eV": 3.21, "magnetic_order": "none"}, "notes_on_the_results": {"notes": ["The remaining notes are on the crystal's structure and ground state.", "The crystal's relaxation began in space group P2_1/c with 12 atoms in the primitive cell, and ended within 0.03 Å of the higher symmetry of space group Pbcm."]}, "run_times": {"this_property": ["HSE06 single point with band energies, 2 runs (12 atoms): 10 s (24 k-points, bands at 1 k-point) and 19 s (36 k-points, bands at 5 k-points) on 16 vCPUs (Intel Xeon).", "HSE06+SOC single point with band energies (12 atoms, 24 k-points, bands at 1 k-point): 57 s on 16 vCPUs (Intel Xeon).", "Together these used 23 vCPU-minutes."]}}